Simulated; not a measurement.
{"formula": "SiSe2", "space_group": "P2_1/c", "property": "refractive index and optical absorption", "method": {"name": "r²SCAN+rVV10 by independent particles, moved to HSE06's gap, without excitons, local fields, phonons or spin–orbit coupling", "program": "dft", "known_error": "In our tests on 54 crystals with direct gaps over 1.2 eV, it missed the refractive index measured below the gap by 3% on average, while Abbe numbers were about a quarter too high, and absorption near the edge was often only half the measured."}, "notes": ["Local fields would lower the index and the absorption most for light polarised perpendicular to its layers. In our tests on four layered semiconductors, that index less the one within the layers was 0.2 to 0.6 too high, so a large birefringence may be half the real one, and a small one many times too small or of the wrong sign.", "The onsets share the error of HSE06's gap. In our tests on 150 semiconductors to which it gave 1 to 4 eV, HSE06 missed the measured gap by 0.3 eV on average, and was up to about 1 eV too narrow in ionic ones.", "Coordinates of k are in the reciprocal axes of the conventional cell.", "The remaining notes are on the crystal's structure and ground state.", "The gap in r²SCAN+rVV10 is typically 20 to 30% too narrow, by our tests."], "structure": {"cell": {"a": 6.303, "b": 16.983, "c": 6.173, "beta": 100.23}, "sites": [["Si", "4e", 0.1231, 0.0644, 0.1221], ["Si", "4e", 0.3649, 0.1951, 0.3578], ["Se", "4e", 0.0084, 0.0488, 0.7525], ["Se", "4e", -0.0024, 0.681, 0.2583], ["Se", "4e", 0.4929, 0.1918, 0.7288], ["Se", "4e", 0.4856, 0.0778, 0.2434]], "relaxed_in": "r²SCAN+rVV10", "starting_structure": "a calculated one from the Materials Cloud three-dimensional crystals database, as copied in the data set Massive Atomic Diversity"}, "values": {"refractive_index_at_long_wavelengths": 2.35, "electronic_permittivity": 5.52, "refractive_index_at_589_nm": 2.46, "refractive_index_at_589_nm_by_polarisation": {"at 22° from a": 2.36, "along b": 2.51, "at 32° from c": 2.52}, "birefringence_at_long_wavelengths": 0.139, "birefringence_at_589_nm": 0.158, "abbe_number": 16, "onset_of_direct_absorption_at_1_per_μm_eV": 3.49, "onset_above_band_gap_eV": 0.24, "onset_of_direct_absorption_at_10_per_μm_eV": 3.98, "direct_absorption_at_589_nm_per_μm": 0, "efficiency_of_an_ideal_solar_cell_0.5_μm_thick_by_direct_absorption_percent": 1.5}, "ground_state": {"method": "r²SCAN+rVV10", "program": "dft", "energy_above_hull_meV_per_atom": 0, "magnetic_order": "none"}, "notes_on_the_results": {"notes": ["Every transition is moved up by 0.61 eV, which makes the least direct gap 3.25 eV, as in HSE06. That is also its band gap.", "The transition across r²SCAN+rVV10's least direct gap, at a point near k = (0.4, 0, −0.47), is weak: its Kane energy 2|p|²/m is 0.05 eV, as a mean over polarisations. That is summed over the 2 transitions within about 0.03 eV of the lowest. The first transition at that point whose mean Kane energy is 1 eV or more lies 0.77 eV higher.", "Some polarisation reaches 1 per μm at 3.42 eV, and at 3.56 eV all of them do, a spread of 0.14 eV.", "Up to 10 eV, the mean ε₂, smoothed, has peaks of 9.4 at 6.1 eV and 9.7 at 7.4 eV."]}, "run_times": {"this_property": ["HSE06 single point with band energies (24 atoms, 16 k-points, bands at 2 k-points): 3.6 min on 32 vCPUs (AMD EPYC).", "r²SCAN+rVV10 single point with independent-particle optics, 2 runs (24 atoms, 30 k-points): 24 s (1 k-point for the optics, 50 empty bands) and 7.1 min (116 empty bands) on 16 vCPUs (AMD EPYC).", "Together these used 3.9 vCPU-hours."]}}